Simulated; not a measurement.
{"formula": "C2H2N10Rb2", "space_group": "P2_1/c", "property": "effective masses", "method": {"name": "r²SCAN+rVV10 without spin–orbit coupling or phonons, as the bare bands' conductivity masses, averaged over each edge's carriers at 300 K", "program": "The DFT code and BoltzTraP2 26.3.1"}, "notes": ["A carrier's mass is the harmonic mean over directions.", "The distance to the next band is the least at one k-point, among the states within 0.1 eV of the edge.", "A density-of-states mass gives the effective density of states at 300 K, and can lie under the conductivity mass where a band isn't parabolic.", "Coordinates of k are in the reciprocal axes of the conventional cell.", "The remaining notes are on the crystal's structure and ground state.", "The gap in r²SCAN+rVV10 is typically 20 to 30% too narrow, by our tests."], "caution": "Some of these results are doubtful; see the notes after them.", "values": {"electron_mass_mₑ": 9.1, "electron_masses_by_direction_mₑ": {"at 15° from the normal to the bc plane": 6.2, "along b": 12, "at 15° from c": 12}, "electron_density_of_states_mass_mₑ": 7.0, "effective_density_of_conduction_states_at_300_K_per_cm3": 4.6e+20, "conduction_bottom_at": "Γ", "distance_to_the_next_conduction_band_eV": 0.0, "hole_mass_mₑ": 16, "hole_masses_by_direction_mₑ": {"at 2° from [101]": 7.4, "at 8° from [10−1]": 32, "along b": 44}, "hole_density_of_states_mass_mₑ": 15, "effective_density_of_valence_states_at_300_K_per_cm3": 1.4e+21, "valence_top_at": "zone-boundary point k = (0, 0.5, 0.5)", "distance_to_the_next_valence_band_eV": 0.0}, "structure": {"cell": {"a": 6.319, "b": 20.601, "c": 7.341, "beta": 122.3}, "sites": [["Rb", "4e", 0.0879, 0.0737, 0.3314], ["Rb", "4e", 0.1943, 0.6318, 0.7864], ["C", "4e", 0.4017, 0.2189, 0.1784], ["C", "4e", 0.4719, 0.0729, 0.1253], ["N", "4e", 0.0529, 0.2452, 0.1337], ["N", "4e", 0.1748, 0.2015, 0.6492], ["N", "4e", 0.1924, 0.1933, 0.1521], ["N", "4e", 0.2678, 0.0393, 0.9847], ["N", "4e", 0.2826, 0.5149, 0.593], ["N", "4e", 0.3923, 0.5429, 0.1843], ["N", "4e", 0.3946, 0.6822, 0.287], ["N", "4e", 0.3977, 0.2164, 0.6765], ["N", "4e", 0.4572, 0.6292, 0.4313], ["N", "4e", 0.481, 0.5127, 0.7877], ["H", "4e", 0.2627, 0.7099, 0.2892], ["H", "4e", 0.4125, 0.1421, 0.9139]], "relaxed_in": "r²SCAN+rVV10", "starting_structure": "a measured one from the Crystallography Open Database"}, "ground_state": {"method": "r²SCAN+rVV10", "program": "dft", "energy_above_hull_meV_per_atom": 183, "magnetic_order": "none"}, "notes_on_the_results": {"notes": ["Two bands meet at the valence top, to within 5 meV.", "HSE06 puts the valence top at zone-boundary point k = (0.5, 0, 0), so the holes' masses may differ from these."], "on_the_method": {"known_error": "We have no test on bands as narrow as its electrons' and holes', whose masses depend strongly on the functional, and whose real carriers often hop as small polarons."}}, "run_times": {"this_property": ["r²SCAN+rVV10 single point with band energies, 6 runs (64 atoms, 12 k-points): from 10 s (bands at 1 k-point) to 2.0 min (bands at 320 k-points) on 16 vCPUs (AMD EPYC), summing to 6.8 min.", "BoltzTraP2, band interpolation and Boltzmann transport (64 atoms, 16 bands, 335 irreducible k-points): 4 s on 4 vCPUs (AMD EPYC).", "Together these used 1.8 vCPU-hours."]}}